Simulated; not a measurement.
{"step": "IrCl3* + SiCl3* → IrCl2* + SiCl4*", "face": "IrSi(011)", "about": "Part of a network of reactions for the thermal atomic layer deposition of IrSi on itself. The slab was cut from the crystal at rev-vdW-DF2's lattice (a = 5.556, b = 3.295, c = 6.265 Å), and is 7.4 Å thick, with its lowest 50% of atoms held and Si outermost. In rev-vdW-DF2 it had the lowest surface energy, by only 1 to 3%, of 38 endings of 9 low-index faces that aren't polar, each in its smallest cell, at chemical potentials midway between those of the film's equilibria with its two neighbouring solids. In rev-vdW-DF2's tests of this slab with Cl, CO and an adatom, a finer k-mesh than the energies' moved an energy of adsorption by up to 0.03 eV (1.6%), and more held layers by 0.07 eV (4.1%), where the percentages are of those energies' mean size.", "method": "Plane-wave PAW DFT in our DFT code. rev-vdW-DF2 made the structures and vibrations, from starts that learned potentials proposed, and r²SCAN+rVV10, optB88-vdW and RPBE are single points on those structures. optB88-vdW is close kin to rev-vdW-DF2, so their agreement shows little, and RPBE has no dispersion, so it binds large fragments too weakly. A star marks what is adsorbed. Each fragment is alone in its cell on a clean face, where a film that grows is crowded and rough. Energies are electronic, with no zero-point energy unless they say so. The slab is Ir48Si48, with its lowest 48 atoms held, in a cell of 1.57 nm² by 25 Å, with a dipole correction. Its k-mesh is 2×2 shifted for structures and 2×2 shifted for energies, which are extrapolated from a Gaussian smearing of 0.2 eV. Each energy had a search for lower electronic states. rev-vdW-DF2's also tested for a magnet, and the other methods have spin only where it found one. Wavenumbers are with the slab held still, so by the reduced mass the stretch of a bond to one of its atoms is too low, by up to about half where that atom is much the lighter. Reactants and products are each at their lowest found, and apart, from runs that aren't among those timed here. For a metal complex that any cycle doses, a whole silane, H2, O2, O3 and N2O, that is only among the forms in which it lands from the gas. Atoms count as bonded within 1.22 times the sum of their covalent radii plus 0.1 Å, and hollows of different stacking aren't told apart.", "search": "The learned potential PET-MAD began 36 scans and 80 guesses with the bonds half made, and refined the lowest. Another learned potential climbed from 32 copies of the lowest tops. A second search began from a low pose of IrCl3* that DFT had relaxed. DFT tried 3 of the lowest paths, and a lower one may exist. Moves between sites and conformers are taken to be faster than the step. One calculator jumped between all these structures, which is the likely cause of any warning on its trajectory's energy.", "known_errors": ["Against 15 barriers of small molecules on Ru, Rh, Ir and NiAl, derived from measurements (three are those of functionals that match molecular beams, one of them RPBE), the mean absolute error was 0.41 eV (46% of the mean size) in rev-vdW-DF2, 0.50 (55%) in r²SCAN+rVV10, 0.35 (39%) in optB88-vdW and 0.16 (18%) in RPBE. On average rev-vdW-DF2 put the 7 from the gas 0.56 eV (77%) too low, the 5 splittings on the surface 0.29 eV (31%) too low and the 3 recombinations 0.28 eV (22%) too high. In rev-vdW-DF2, 29 differences between them of over 0.2 eV (0.87 on average) were 58% off, and 86% had the right sign. So rev-vdW-DF2 missed our pass mark (0.2 eV and 25%, with differences under 50% off and 85% right in sign). RPBE met it. Trends between faces are barely tested. No measured case had a halogen, a precursor or a large ligand, or was on Mo or a silicide.", "In all 26 whole reactions that were checked against tabulated enthalpies (of metal halides, carbonyls and RuO₄), all four methods put the way from the gaseous precursor to the film too far uphill, by a mean 1.6 to 1.9 eV a molecule (47% to 57% of the mean size). Their spread doesn't show this error, and how it's shared among the steps is unknown.", "A random 162 steps were searched again on PET-MAD alone, about three times as hard and from another seed. In rev-vdW-DF2 its top was over 0.1 eV lower (about 14% of a typical barrier) in 24, and that much higher in 11. Only 10 of the lower ones were converged saddles that lead to the products, and those were at most 0.5 eV lower.", "As a test of the program alone, VASP made r²SCAN+rVV10 single points on the same structures for 1099 steps of smaller fragments without spin. Its barriers differed from our DFT code's by a mean 0.004 eV (0.6% of their mean size), and by at most 0.03."], "outcome": "The top is a saddle that was converged on DFT's forces, with a negative curvature along its mode. DFT relaxations from its two sides gave the structures before and after it. Those could stop at 0.05 eV/Å, so either may be a shelf and no true minimum.", "top_above_the_reactants_eV": {"rev-vdW-DF2": 1.53, "r²SCAN+rVV10": 1.74, "optB88-vdW": 1.41, "RPBE": 1.75, "range": "0.34 eV, 21% of their mean size (0.33 eV without RPBE)"}, "reaction_energy_eV": {"rev-vdW-DF2": 0.74, "r²SCAN+rVV10": 0.86, "optB88-vdW": 0.69, "RPBE": 0.28, "range": "0.58 eV, 90% of their mean size (0.17 eV without RPBE)", "signs": "agree"}, "rates": {"about": "By transition-state theory, at kT/h over the highest in free energy of the top and the two sides, with no tunnelling, diffusion or count of equivalent paths. Where two fragments meet, a constant is per site, and is to be multiplied by both coverages. The adsorbate's atoms vibrate harmonically on a rigid slab, with imaginary modes and those under 50 cm⁻¹ raised to that, which understates the entropy of what is loosely bound.", "°C": [200, 300, 400], "forward": {"rev-vdW-DF2_zero_point_change_to_the_top_eV": -0.01, "rev-vdW-DF2_prefactor_over_the_top_at_300_°C_per_s": "1.5e+12", "log10_rate_constant_per_s": {"rev-vdW-DF2": [-4.1, -1.2, 0.8], "r²SCAN+rVV10": [-6.3, -3.1, -0.8], "optB88-vdW": [-2.7, -0.1, 1.7], "RPBE": [-6.3, -3.1, -0.8], "range": [3.6, 3.0, 2.5], "range_without_RPBE": [3.6, 3.0, 2.5]}}, "backward": {"rev-vdW-DF2_zero_point_change_to_the_top_eV": -0.02, "rev-vdW-DF2_prefactor_over_the_top_at_300_°C_per_s": "4.5e+11", "log10_rate_constant_per_s": {"rev-vdW-DF2": [3.4, 4.9, 5.9], "r²SCAN+rVV10": [2.4, 4.1, 5.2], "optB88-vdW": [4.3, 5.6, 6.5], "RPBE": [-3.8, -1.1, 0.8], "range": [8.1, 6.7, 5.7], "range_without_RPBE": [1.9, 1.5, 1.3]}}}, "in_rev-vdW-DF2": {"apart": {"IrCl3*": "Ir to 2 Ir and 2 Si; Cl to 1 Si; Cl to 1 Ir", "SiCl3*": "Si to 1 Ir; Cl to 1 Si", "IrCl2*": "Ir to 4 Ir and 2 Si; Cl to 1 Si (×2)", "SiCl4*": "no bond to the slab"}, "along_the_path": {"before": {"eV_against_the_top_on_the_structures_mesh": -0.27, "parting_Ir1–Cl4_Å": 2.51, "forming_Cl4–Si6_Å": 3.3, "bonded": "Ir to 1 Ir and 1 Si; Cl to 1 Ir (×2); Cl to 1 Si; Si to 1 Si"}, "top": {"eV_against_the_top_on_the_structures_mesh": 0.0, "parting_Ir1–Cl4_Å": 2.61, "forming_Cl4–Si6_Å": 2.52, "bonded": "Ir to 2 Ir and 1 Si; Cl to 1 Ir (×2); Cl to 1 Si (×2); Si to 1 Si"}, "after": {"eV_against_the_top_on_the_structures_mesh": -1.08, "parting_Ir1–Cl4_Å": 3.27, "forming_Cl4–Si6_Å": 2.08, "bonded": "Ir to 2 Ir and 1 Si; Cl to 1 Si (×2); Si to 1 Si"}}, "at_the_top": {"bonds_to_the_slab_Å": {"Ir1–Si(s)": [2.29], "Ir1–Ir(s)": [2.66, 3.06], "Cl2–Ir(s)": [2.74], "Cl3–Si(s)": [2.21], "Cl4–Ir(s)": [2.71], "Si6–Si(s)": [2.39], "Cl8–Si(s)": [2.17]}, "own_bonds_Å": {"Ir1–Cl2": 2.28, "Ir1–Cl3": 2.38, "Ir1–Cl4": 2.61, "Cl4–Si6": 2.52, "Cl5–Si6": 2.11, "Si6–Cl7": 2.06}, "bader_charge_e": -2.0, "bader_charges_e": {"Ir1": -0.05, "Cl2": -0.4, "Cl3": -0.56, "Cl4": -0.49, "Cl5": -0.71, "Si6": 1.59, "Cl7": -0.7, "Cl8": -0.67}, "work_function_eV": {"clean": 4.95, "with_it": 5.3}, "d_band_centre_of_the_bonded_atoms_when_clean_eV": -2.12, "largest_move_of_a_slab_atom_Å": 0.31, "wavenumbers_cm-1": "85i 41 50 59 61 70 85 98 101 116 120 134 141 163 182 192 208 238 244 258 283 322 443 541", "structure_Å": "Ir1 0.00 0.00 1.58; Cl2 1.89 1.18 2.08; Cl3 -1.88 -1.35 2.16; Cl4 1.20 -2.27 2.05; Cl5 5.61 -3.00 2.76; Si6 3.69 -2.20 2.45; Cl7 3.35 -1.34 4.29; Cl8 2.93 -4.89 2.28; Ir(s) -0.37 -0.76 -0.95; Ir(s) 1.35 1.75 -0.54; Si(s) -1.11 1.53 0.28; Si(s) -2.28 -1.88 0.05; Ir(s) 1.73 -2.67 -0.58; Si(s) 3.76 -1.54 0.15; Si(s) 2.49 -4.90 0.15"}}, "notes": ["SiCl4* is taken as it lands from the gas, with no full bond from its Si to the slab. A form with one may be much lower, and may be the one in which it lands on another face.", "Past the top further bonds part, to give IrCl2* + SiCl3* + Cl*, so the path doesn't end at the equation's products, and any backward rate follows only from detailed balance."], "notes_on_the_results": {"doubts": ["IrCl3* is 0.27 eV higher in rev-vdW-DF2 in the lowest pose found with no bond past the usual limit."]}, "run_times": ["a search for a fragment's poses with the learned potential PET-MAD (100 atoms): 922 s on 16 vCPUs (AMD EPYC).", "a search for a step's saddles with the learned potential PET-MAD, 2 runs (104 atoms): 3,541 to 4,039 s each on 16 vCPUs (Intel Xeon).", "rev-vdW-DF2 search for a saddle and its ends in our DFT code, with the learned potential PET-MAD choosing the steps, 3 runs (104 atoms): 1,416 to 11,624 s each on 16 vCPUs (AMD EPYC, Intel Xeon).", "rev-vdW-DF2 relaxation of a slab in our DFT code (96 atoms): 55 s on 16 vCPUs (AMD EPYC).", "rev-vdW-DF2 single point on a slab in our DFT code, with a search for lower electronic states, 3 runs (96 to 104 atoms): 29 to 266 s each on 16 vCPUs (AMD EPYC).", "r²SCAN+rVV10 single point on a slab in our DFT code, with a search for lower electronic states, 2 runs (96 to 104 atoms): 116 to 218 s each on 16 vCPUs (AMD EPYC, Intel Xeon).", "optB88-vdW single point on a slab in our DFT code, with a search for lower electronic states, 2 runs (96 to 104 atoms): 31 to 65 s each on 16 vCPUs (AMD EPYC, Intel Xeon).", "RPBE single point on a slab in our DFT code, with a search for lower electronic states, 2 runs (96 to 104 atoms): 21 to 40 s each on 16 vCPUs (AMD EPYC, Intel Xeon).", "searches for saddles and their ends with a learned potential, and not DFT (104 atoms): 34 s on one shared H100.", "rev-vdW-DF2 force constants of an adsorbate by finite differences in our DFT code, 2 runs (104 atoms): 515 to 718 s each on 16 vCPUs (AMD EPYC, Intel Xeon)."]}